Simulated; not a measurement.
{"formula": "LaY3Bi4", "space_group": "Cmmm", "property": "orbital make-up of the electronic states", "method": {"name": "r²SCAN+rVV10, with Löwdin's projections of the states", "program": "our DFT code", "known_error": "In our tests on 61 crystals, our DFT code and VASP agreed within 0.05 eV on a centre and 1 point on a share nine times in ten, but another choice of orbitals often changes a share by 10 to 60% of itself, and typically moves a centre by 0.1 eV, or by 0.3 for an early metal's d and 0.7 for a metal's p."}, "notes": ["Our DFT code projects the states on free atoms' orbitals, made orthogonal by Löwdin's method, and our own script averages over energy, so counts and shares are approximate.", "A shell's centre is the mean energy of the middle 80% of its filled states, over all its element's atoms, and its marks are the means around their 10% and 90% points. Its count includes its share of the bonds, so a formally empty shell has one too.", "Energies are from the Fermi level, and states are counted down to −12 eV, or −17 for La 5d, Y 4d, Bi 6s and Bi 6p. A shell may have gaps between its marks, so its centre is a mean and needn't be a level. Weight in a distant band can pull a mark far out, and the centre too.", "Densities of states are of both spins, and are converged to about 5%, except beside narrow peaks and in dips. Those at the Fermi level are averaged over about 0.1 eV, so beside a steep edge they take in its tail.", "The rest of the states lies in shells that aren't named, such as most elements' outer s, or in no orbital, as between the atoms. Most metals' empty p shells aren't projected on, so their neighbours' counts and shares take in part of that weight.", "The d shells of La and Y are wide enough to take in part of the neighbours' states, so their weight in the filled states and at the Fermi level can be too high.", "The f shell of La is empty in the free atom, so its count is mixed in from other states, and its weight in the filled states and at the Fermi level depends much on the projection.", "These states are calculated without spin–orbit coupling, which would split Bi 6p."], "structure": {"cell": {"a": 9.017, "b": 12.757, "c": 4.514}, "sites": [["La", "2a", 0, 0, 0], ["Y", "2b", 0.5, 0, 0], ["Y", "4f", 0.25, 0.25, 0.5], ["Bi", "4h", 0.2586, 0, 0.5], ["Bi", "4i", 0, 0.2544, 0]], "relaxed_in": "r²SCAN+rVV10", "starting_structure": "a calculated one from the Alexandria database"}, "values": {"filled_shells": {"La 5d": {"electrons_per_atom": 2.0, "centre_eV": null, "lower_mark_eV": null, "upper_mark_eV": -1.1}, "La 4f": {"electrons_per_atom": 0.2, "centre_eV": -1.41, "lower_mark_eV": -3.9, "upper_mark_eV": -0.5}, "Y 4d": {"electrons_per_atom": 1.9, "centre_eV": null, "lower_mark_eV": null, "upper_mark_eV": -1.1}, "Bi 6s": {"electrons_per_atom": 1.6, "centre_eV": -10.67, "lower_mark_eV": -11.0, "upper_mark_eV": -10.3}, "Bi 6p": {"electrons_per_atom": 3.8, "centre_eV": -2.16, "lower_mark_eV": -3.5, "upper_mark_eV": -1.1}}, "states_at_the_fermi_level_per_eV_per_atom": 0.11, "mean_states_per_eV_per_atom_in_ranges_from_the_fermi_level": {"−1.5 to 0 eV": 0.45, "−0.3 to 0 eV": 0.088, "0 to 0.3 eV": 0.12, "0 to 1.5 eV": 0.36}, "shares_at_the_fermi_level_percent": {"Y 4d": 41, "Bi 6p": 36, "La 5d": 16, "La 4f": 4, "the rest": 3}, "states_at_the_fermi_level_per_eV_per_atom_of_its_element": {"La 5d": 0.14, "La 4f": 0.033, "Y 4d": 0.12, "Bi 6s": 0.0, "Bi 6p": 0.079}}, "ground_state": {"method": "r²SCAN+rVV10", "program": "our DFT code", "energy_above_hull_meV_per_atom": 11, "magnetic_order": "none"}, "notes_on_the_results": {"notes": ["Part of La 5d lies far down, among the s bands, which pull its lower mark down to −8.0 eV, and can pull its centre too, which comes out at −2.39 eV, so neither is given as a value.", "Part of Y 4d lies far down, among the s bands, which pull its lower mark down to −7.7 eV, and can pull its centre too, which comes out at −2.24 eV, so neither is given as a value.", "Within 1.5 eV of the Fermi level the density of states, per eV and atom and averaged over about 0.1 eV, is highest (1.17) at the lower end of that range. Within 1.5 eV of the Fermi level it is lowest (0.086) at −0.10 eV.", "The remaining notes are on the crystal's structure and ground state.", "Spin–orbit coupling takes the ground state's density of states at the Fermi level from 0.11 to 0.15 per eV per atom."]}, "run_times": {"this_property": ["Our DFT code, r²SCAN+rVV10 single point with density of states (8 atoms, 200 k-points, 1,215-point k-mesh for the density of states): 27 s on 16 vCPUs (AMD EPYC)."]}}